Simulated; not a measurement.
{"material": "amorphous C₉₄Si₆ at 2.103 g/cm³", "family": "covalent amorphous films", "design": {"base": "C", "second": "Si", "second_percent": 6, "third": null, "third_percent": 0, "fourth": null, "fourth_percent": 0, "packing": 64}, "nominal_atomic_percent": {"C": 94.0, "Si": 6.0}, "method": "One cell of this glass, which learned potentials quenched from the melt and DFT then relaxed. One cell's values scatter about the glass's. Springs hindered gas molecules from forming while it was hot, and where there is Si they also hinder any O from bonding to C or H. The density is an input. So fast a quench leaves far more dangling bonds than a real film has, and the composition may really crystallise or unmix. VASP then calculated the cells in r²SCAN+rVV10 at one k-point, without spin. A cell counts as relaxed if no force is over 0.15 eV/Å. A learned potential proposes how the ions follow a strain or a field, and directions in which it slides are pinned. That can leave one cell's modulus a fifth too high. The moduli are Voigt's averages, an upper bound. Neighbours are counted within 0.4 Å of the sum of their covalent radii but not across four-membered rings, and their means are over the atoms other than hydrogen. The mean bond length averages each kind of bond's median, and leaves out bonds to hydrogen. The formation energy is from the elements' crystals and molecules, whose runs had their own cutoff and k-meshes, with no correction. The electrons' responses are plain r²SCAN's. The spectrum is of independent electrons on a finer mesh, with the empty bands raised by HSE06's shift. The index is at 633 nm, from ε∞ in a finite field, with that spectrum's dispersion. A defect's absorption can pull a cell's index below √ε∞.", "check_against_measurements": {"summary": "Against measurements on deposited films, at their measured densities, this method's mean error, and its root-mean-square error in a change, were: Young's modulus 15% high and 31% (9 cases, and 4 with no value); index 31% high and 76% (10 cases, and 7 with no value); dielectric constant κ 4% low and 23% (13 cases, and 1 with no value). Over amorphous materials of all sorts, they were 1% high and 2% for 50 bond lengths, and 1% high and 13% for 53 coordination numbers. The index did no better than predicting no change. No formation energy or thermal conductivity was compared.", "properties": {"Young's modulus": {"bar": "missed, with an error in a change of 31%, against a bar of 22% and 143% for predicting no change", "least_change_taken_as_resolved": "37%"}, "dielectric constant κ": {"bar": "missed, with an error in a change of 23%, against a bar of 15% and 40% for predicting no change", "least_change_taken_as_resolved": "27%"}, "mean bond length": {"bar": "missed, with an error in a change of 2.7% among films, against a bar of 2% and 22% for predicting no change", "least_change_taken_as_resolved": "4%"}, "mean coordination number": {"bar": "missed, with an error in a change of 13% (15% among films), against a bar of 10% and 69% for predicting no change", "least_change_taken_as_resolved": "17%"}}, "failed": {"refractive index": "an error in a change of 76%, against a bar of 3.5% and 18% for predicting no change"}}, "atoms_in_the_cell": {"C": 94, "Si": 6}, "density_g_per_cm3": 2.103, "youngs_modulus_gpa": 223.374, "mean_coordination": 3.12, "mean_bond_length_angstrom": 1.526, "formation_energy_ev_per_atom": 0.646, "pressure_gpa": -7.675, "bulk_modulus_gpa": 141.423, "shear_modulus_gpa": 90.307, "hse06_gap_between_levels_at_gamma_ev": 0.557, "failures": ["It gave no response to a field. Its gap in r²SCAN is under 0.25 eV, which is too narrow for a finite field."], "structure_from_the_learned_potential": {"cubic_cell_side_angstrom": 10.081, "positions_angstrom": {"C": [[6.382, 0.833, 8.471], [1.012, 9.156, 9.469], [6.0, 8.895, 7.251], [3.06, 6.857, 1.578], [8.344, 7.617, 4.808], [4.586, 7.661, 9.022], [7.378, 3.505, 9.338], [3.295, 4.296, 3.556], [3.508, 2.035, 0.371], [2.538, 8.046, 5.129], [5.534, 0.192, 7.574], [8.614, 2.009, 2.775], [7.216, 8.815, 6.561], [1.46, 8.582, 8.216], [7.726, 6.816, 3.869], [3.789, 2.04, 7.514], [6.596, 2.649, 4.277], [6.159, 3.105, 10.028], [7.512, 7.374, 2.579], [2.702, 7.745, 0.571], [3.809, 3.342, 0.603], [8.284, 9.777, 6.151], [9.344, 0.808, 2.135], [2.974, 8.135, 3.78], [2.668, 9.125, 6.053], [4.922, 2.735, 8.1], [3.606, 5.567, 1.092], [4.644, 4.07, 3.915], [0.677, 0.338, 5.004], [5.1, 5.304, 1.022], [0.148, 4.016, 5.789], [2.885, 4.405, 0.952], [1.317, 1.411, 9.335], [5.101, 2.722, 4.155], [3.682, 10.02, 5.876], [2.268, 1.27, 0.236], [7.906, 0.297, 0.283], [0.117, 0.396, 9.463], [3.28, 7.458, 9.299], [1.787, 8.914, 0.532], [5.668, 5.164, 3.67], [7.43, 7.58, 5.905], [1.536, 1.011, 4.177], [4.804, 5.16, 7.3], [3.641, 9.886, 1.888], [1.326, 2.443, 8.252], [8.042, 3.967, 6.988], [1.55, 4.459, 5.853], [1.52, 4.088, 1.34], [6.748, 5.746, 4.589], [2.737, 1.975, 4.14], [9.199, 0.866, 0.598], [0.001, 3.079, 8.193], [4.095, 0.149, 4.461], [9.472, 3.716, 7.091], [2.236, 0.109, 1.277], [5.607, 1.874, 9.259], [6.656, 6.564, 1.852], [2.605, 6.585, 7.102], [8.857, 9.57, 2.758], [5.54, 3.94, 7.714], [7.929, 8.749, 2.129], [7.214, 9.42, 1.021], [5.837, 9.085, 0.656], [1.363, 3.117, 2.46], [2.382, 7.437, 8.164], [5.509, 7.813, 0.095], [2.472, 2.79, 7.503], [9.263, 0.172, 7.009], [9.033, 0.38, 8.393], [4.121, 1.665, 4.253], [7.503, 2.094, 3.482], [2.628, 5.649, 3.721], [9.404, 4.037, 4.683], [6.499, 6.509, 5.905], [5.565, 6.444, 6.977], [5.938, 6.624, 0.657], [2.146, 6.816, 5.729], [4.248, 0.759, 7.059], [4.739, 0.012, 0.883], [5.853, 5.503, 2.376], [7.068, 3.891, 8.03], [2.438, 3.173, 3.469], [0.565, 0.107, 6.459], [3.401, 5.246, 7.179], [4.632, 1.179, 0.132], [5.315, 7.672, 7.671], [7.734, 0.472, 8.941], [2.888, 6.91, 3.017], [5.175, 3.855, 0.535], [1.515, 9.352, 7.02], [3.648, 9.404, 3.363], [2.471, 4.143, 6.856], [2.002, 5.648, 4.986]], "Si": [[9.639, 3.618, 2.932], [9.143, 9.312, 4.554], [9.091, 2.928, 9.798], [1.073, 1.145, 2.42], [7.63, 4.059, 5.189], [9.961, 4.813, 0.893]]}}, "structure_relaxed_by_dft": {"cubic_cell_side_angstrom": 10.081, "positions_angstrom": {"C": [[6.397, 0.834, 8.466], [0.995, 9.144, 9.48], [6.019, 8.899, 7.265], [3.086, 6.863, 1.596], [8.372, 7.58, 4.825], [4.572, 7.667, 9.035], [7.377, 3.538, 9.357], [3.258, 4.311, 3.596], [3.507, 2.049, 0.348], [2.558, 8.07, 5.138], [5.557, 0.21, 7.557], [8.542, 1.972, 2.73], [7.222, 8.798, 6.563], [1.459, 8.584, 8.217], [7.74, 6.792, 3.886], [3.811, 2.053, 7.501], [6.566, 2.619, 4.296], [6.168, 3.137, 10.046], [7.535, 7.351, 2.58], [2.703, 7.734, 0.581], [3.799, 3.348, 0.603], [8.286, 9.77, 6.144], [9.335, 0.788, 2.127], [3.004, 8.157, 3.787], [2.684, 9.14, 6.068], [4.948, 2.758, 8.099], [3.603, 5.564, 1.103], [4.614, 4.095, 3.932], [0.67, 0.321, 4.995], [5.098, 5.31, 1.033], [0.133, 4.007, 5.766], [2.874, 4.409, 0.937], [1.332, 1.386, 9.304], [5.076, 2.746, 4.155], [3.697, 10.04, 5.888], [2.283, 1.265, 0.211], [7.917, 0.245, 0.266], [0.119, 0.384, 9.459], [3.26, 7.439, 9.302], [1.82, 8.926, 0.524], [5.647, 5.175, 3.687], [7.46, 7.557, 5.934], [1.538, 0.994, 4.166], [4.797, 5.183, 7.294], [3.679, 9.915, 1.901], [1.338, 2.429, 8.225], [8.045, 3.96, 7.0], [1.52, 4.48, 5.848], [1.514, 4.075, 1.334], [6.742, 5.728, 4.609], [2.711, 1.987, 4.163], [9.206, 0.857, 0.582], [0.024, 3.082, 8.181], [4.111, 0.18, 4.474], [9.473, 3.711, 7.085], [2.269, 0.102, 1.244], [5.619, 1.896, 9.239], [6.659, 6.556, 1.858], [2.587, 6.583, 7.108], [8.901, 9.527, 2.738], [5.541, 3.964, 7.714], [7.944, 8.71, 2.126], [7.232, 9.372, 1.014], [5.837, 9.086, 0.66], [1.322, 3.14, 2.479], [2.359, 7.419, 8.18], [5.491, 7.813, 0.112], [2.497, 2.799, 7.488], [9.269, 0.174, 6.998], [9.04, 0.36, 8.381], [4.105, 1.692, 4.285], [7.446, 2.068, 3.459], [2.61, 5.665, 3.737], [9.384, 3.984, 4.652], [6.506, 6.504, 5.926], [5.577, 6.452, 7.0], [5.947, 6.608, 0.654], [2.135, 6.843, 5.735], [4.258, 0.77, 7.052], [4.784, 0.061, 0.891], [5.838, 5.515, 2.388], [7.069, 3.927, 8.039], [2.395, 3.19, 3.507], [0.575, 0.106, 6.443], [3.399, 5.254, 7.154], [4.665, 1.213, 0.121], [5.332, 7.685, 7.705], [7.732, 0.423, 8.931], [2.909, 6.921, 3.039], [5.172, 3.868, 0.542], [1.532, 9.353, 7.017], [3.679, 9.42, 3.371], [2.464, 4.155, 6.848], [1.962, 5.675, 4.995]], "Si": [[9.559, 3.607, 2.881], [9.156, 9.285, 4.525], [9.098, 2.938, 9.78], [1.072, 1.154, 2.411], [7.619, 4.011, 5.201], [9.938, 4.816, 0.926]]}}, "run_times": ["melt and quenches on learned NEPs in LAMMPS, and an anneal on PET-MAD-S 1.6, 6 runs (100 atoms): 3,461 to 6,234 s each on 4 vCPUs (AMD EPYC, Intel Xeon).", "r²SCAN+rVV10 relaxation in VASP, 5 runs (100 atoms): 261 to 769 s each on 16 vCPUs (AMD EPYC, Intel Xeon).", "a step, with no result, 4 runs: 50 to 68 s each on 16 vCPUs (AMD EPYC, Intel Xeon).", "r²SCAN+rVV10 elastic constants in VASP, 5 runs (100 atoms): 740 to 1,098 s each on 16 vCPUs (AMD EPYC).", "HSE06 levels in VASP, 4 runs (100 atoms): 67 to 102 s each on 16 vCPUs (AMD EPYC, Intel Xeon).", "r²SCAN optical spectrum in VASP, 4 runs (100 atoms): 204 to 445 s each on 16 vCPUs (AMD EPYC, Intel Xeon)."]}